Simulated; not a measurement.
{"formula": "TiV4Mn", "space_group": "C2/m", "property": "Bader charges", "method": {"name": "r²SCAN, with Bader's analysis of the density", "program": "our DFT code", "known_error": "In our tests on over 100 crystals, our DFT code's and VASP's mean charges of an element differed by 0.01 e in the median, and by about 0.3 e at most, in perchlorates, where our DFT code's match a calculation with all the electrons."}, "notes": ["Sites are numbered by element in the order of the structure's list, and are given only where an element's atoms differ by 0.05 e or more.", "A Bader charge is not an oxidation state: in a salt it's usually smaller, and in an alloy it also counts how the atoms share the space.", "Our own script averages the atoms' charges, and gives any maximum of the density on a bond between two like atoms of a non-metal or metalloid to those atoms.", "Electrons between the atoms, as in an electride, count as an atom's unless the density has a maximum there.", "The remaining notes are on the crystal's structure and ground state.", "r²SCAN can give a metal moments that are too large, or that the real one lacks, and can choose the wrong order."], "values": {"mean_charges_e": {"Ti": 0.93, "V": 0.01, "Mn": -0.98}, "charges_of_unlike_sites_e": {"V1": -0.04, "V2": 0.07}, "mean_basin_volumes_Å3": {"Ti": 11.2, "V": 13.9, "Mn": 16.6}}, "structure": {"cell": {"a": 9.148, "b": 4.206, "c": 5.375, "beta": 126.27}, "sites": [["Ti", "2a", 0, 0, 0], ["V", "4i", 0.3214, 0, 0.6482], ["V", "4i", 0.3419, 0, 0.1684], ["Mn", "2c", 0, 0, 0.5]], "relaxed_in": "r²SCAN", "starting_structure": "a calculated one from the Alexandria database"}, "ground_state": {"method": "r²SCAN", "program": "our DFT code", "energy_above_hull_meV_per_atom": 55, "magnetic_order": "antiferromagnetic"}, "run_times": {"this_property": ["Our DFT code, r²SCAN single point with Bader charges (12 atoms, 540 k-points, spin-polarised): 54 s on 16 vCPUs (AMD EPYC)."]}}